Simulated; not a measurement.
{"formula": "K4AgCl6", "space_group": "P4/mnc", "property": "orbital make-up of the electronic states", "method": {"name": "r²SCAN+rVV10, with Löwdin's projections of the states", "program": "our DFT code", "known_error": "In our tests on 61 crystals, our DFT code and VASP agreed within 0.05 eV on a centre and 1 point on a share nine times in ten, but another choice of orbitals often changes a share by 10 to 60% of itself, and typically moves a centre by 0.1 eV, or by 0.3 for an early metal's d and 0.7 for a metal's p."}, "notes": ["Our DFT code projects the states on free atoms' orbitals, made orthogonal by Löwdin's method, and our own script averages over energy, so counts and shares are approximate.", "A shell's centre is the mean energy of the middle 80% of its filled states, over all its element's atoms, and its marks are the means around their 10% and 90% points. Its count includes its share of the bonds, so a formally empty shell has one too.", "Energies are from the valence-band top, and states are counted down to −12 eV, or −17 for K 3p and Cl 3p. A shell may have gaps between its marks, so its centre is a mean and needn't be a level. Weight in a distant band can pull a mark far out, and the centre too.", "The shares of the highest filled and the lowest empty state are means over any states that are degenerate with them. Those within 0.3 eV can differ, since a flatter band nearby can outweigh that state.", "The rest of the states lies in shells that aren't named, such as most elements' outer s, or in no orbital, as between the atoms. Most metals' empty p shells aren't projected on, so their neighbours' counts and shares take in part of that weight.", "The remaining notes are on the crystal's structure and ground state.", "Without a U, the gap in r²SCAN+rVV10 of a compound with moments on an open d shell can be several times too narrow.", "r²SCAN+rVV10 can choose the wrong magnetic order, or give one to a crystal that really has none."], "values": {"filled_shells": {"K 3p": {"electrons_per_atom": 6.0, "centre_eV": -11.95, "lower_mark_eV": -12.1, "upper_mark_eV": -11.8}, "Ag 4d": {"electrons_per_atom": 9.5, "centre_eV": -3.15, "lower_mark_eV": -4.2, "upper_mark_eV": -1.0}, "Cl 3p": {"electrons_per_atom": 5.7, "centre_eV": -1.74, "lower_mark_eV": -3.2, "upper_mark_eV": -0.9}}, "shares_within_0.3_eV_of_the_valence_band_top_percent": {"Cl 3p": 73, "Ag 4d": 25, "the rest": 2}, "shares_within_0.3_eV_of_the_conduction_band_bottom_percent": {"Cl 3p": 63, "Ag 4d": 34, "the rest": 3}, "shares_of_the_highest_filled_state_percent": {"Cl 3p": 73, "Ag 4d": 24, "the rest": 2}, "shares_of_the_lowest_empty_state_percent": {"Cl 3p": 62, "Ag 4d": 35, "the rest": 3}}, "structure": {"cell": {"a": 8.326, "c": 8.408}, "sites": [["K", "8g", 0.1573, 0.6573, 0.25], ["Ag", "2a", 0, 0, 0], ["Cl", "4e", 0, 0, 0.2864], ["Cl", "8h", 0.1168, 0.3137, 0]], "relaxed_in": "r²SCAN+rVV10", "starting_structure": "a calculated one from the Alexandria database"}, "ground_state": {"method": "r²SCAN+rVV10", "program": "our DFT code", "energy_above_hull_meV_per_atom": 22, "magnetic_order": "antiferromagnetic"}, "notes_on_the_results": {"notes": ["The highest energy at which K 3p holds most of the states is −11.73 eV, and the next band begins 6.70 eV above that."]}, "run_times": {"this_property": ["Our DFT code, r²SCAN+rVV10 single point with density of states (22 atoms, 4×4×4 k-mesh, 7×7×7 k-mesh for the density of states, spin-polarised): 2.0 min on 16 vCPUs (Intel Xeon)."]}}